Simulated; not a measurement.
{"formula": "HfZr5N4", "space_group": "C2/m", "property": "optical response and colour of a metal", "method": {"name": "r²SCAN", "program": "dft", "known_error": "In our tests on 21 metals, its reflectance near 633 nm missed the measured one by 4 percentage points in the median, but by 19 to 28 in copper, TiN and AuAl₂, and in an earlier test by 38 in VN."}, "notes": ["The spectrum is that of independent particles, without local fields or spin–orbit coupling. The free electrons' damping isn't calculated, but taken as 0.1 eV. The transitions between bands are smeared by 0.1 eV, and their lifetimes, which would smooth peaks and dips, are left out.", "A reflectance is a flat surface's at normal incidence, and the colour is that of its mirror reflection in daylight. They and ε are means over polarisations. The film is free-standing and has that mean ε, and the sunlight is AM1.5G. The sphere is far smaller than the wavelength, and a value for a range is a mean over photon energy.", "The lowest plasmon is taken as the first energy at which ε₁ rises through zero with an ε₂ under 2, or under 5 if that zero is sharp. The strongest peak of energy loss can lie far higher. Over 8 eV ε₁ often grazes zero, so the plasmon can be many eV wide, and another zero could have counted. Its energy hasn't been tested against measurement."], "structure": {"cell": {"a": 13.977, "b": 3.264, "c": 6.527, "beta": 103.65}, "sites": [["Hf", "2a", 0, 0, 0], ["Zr", "2c", 0, 0, 0.5], ["Zr", "4i", 0.3319, 0, 0.6782], ["Zr", "4i", 0.3339, 0, 0.1549], ["N", "4i", 0.1641, 0, 0.0813], ["N", "4i", 0.4978, 0, 0.7555]], "relaxed_in": "r²SCAN", "starting_structure": "a calculated one from the Alexandria database"}, "values": {"unscreened_plasma_energy_of_free_electrons_eV": 3.4, "least_unscreened_plasma_energy_over_polarisations_eV": 2.45, "polarisation_of_plasmon_and_onset": "in the direction in which the crystal conducts best", "lowest_plasmon_eV": 15.63, "interband_onset_eV": null, "reflectance_percent": {"450 nm": 47, "550 nm": 55, "633 nm": 54, "650 nm": 54}, "permittivity_at_633_nm": {"ε1": 0.72, "ε2": 20}, "interband_ε2": {"0.5 eV": 44, "0.75 eV": 33, "1 eV": 33, "1.25 eV": 23, "1.5 eV": 23, "2 eV": 20, "3 eV": 11, "5 eV": 5.6}, "colour_CIELAB": {"L*": 79, "a*": -2, "b*": 7, "C*": 7}, "sunlight_absorbed_by_an_opaque_piece_percent": 44, "daylight_through_a_10_nm_film_percent": 25, "width_of_hyperbolic_range_eV": 0.0, "absorption_of_a_small_sphere_in_water_um2_per_um3": {"400 to 700 nm": 19, "700 to 1350 nm": 5.5}, "mean_interband_ε2_from_800_to_2500_nm": 30}, "ground_state": {"method": "r²SCAN", "program": "dft", "energy_above_hull_meV_per_atom": 52, "magnetic_order": "none"}, "notes_on_the_results": {"notes": ["The free electrons' plasma energy is 3.40 eV (4.3 along b, 3.2 at 12° from c and 2.4 at 26° from a). The plasmon is given for light polarised in the direction in which the crystal conducts best. That polarisation's ε₁ first rises through zero at 1.42 eV, but with an ε₂ of 19 that is too damped to count as a plasmon. The lowest zero that is sharp, or has little loss, is the plasmon at 15.63 eV.", "Up to 8 eV, the mean ε₂ of the transitions between bands has a local peak of 7.2 at 6.0 eV. For light polarised in the direction in which the crystal conducts best, the ε₂ of the transitions between bands is already over 1 at 0.3 eV, the lowest energy that is looked at, so no onset is given. A clear window, in which it stays under 1 just above the plasmon, is looked for only where the plasmon lies under 5 eV.", "At 633 nm, by axis, ε is −3.3 + 18i along b, 0.02 + 19i at 6° from c and 5.4 + 24i nearly perpendicular to the bc plane. Depending on the polarisation, the reflectance runs from 53 to 56%, a contrast of 3 points.", "Between 0.5 and 5 eV, a small sphere of it in water absorbs with its most prominent peak at 4.44 eV, where its cross-section for each volume is 53 μm² per μm³ and ε is 0.02 + 5.9i for the polarisation that absorbs most. The sphere's plasmon needs ε₁ near −3.5 and a small ε₂.", "From 0.49 eV to 2.38 eV, ε₁ is negative for one polarisation and positive for another, and that is the widest of several such stretches. But to count as hyperbolic it has to be larger in size than ε₂ in both, and no such range is 0.05 eV wide. Within that stretch it comes nearest at 0.88 eV, where ε is −23 + 28i along b and 16 + 29i at 25° from a."]}, "run_times": {"this_property": ["r²SCAN single point with independent-particle optics (10 atoms, 450 k-points, 75 empty bands): 29 min on 16 vCPUs (Intel Xeon)."]}}